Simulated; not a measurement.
{"material": "amorphous SiO₂/largely crystalline HfO₂ with an oxide layer of 50% Ge and 50% Sr", "family": "dipole layers between amorphous silica and largely crystalline hafnia", "design": {"dopant": "Ge", "codopant": "Sr", "share": 50}, "added_cations_1e14_per_cm2": {"Ge": 3.63, "Sr": 3.63}, "method": "Learned potentials made this structure. NEP89 quenched the two films, and PET-MAD relaxed them, and then, with every mass set to 25 u, melted the middle of the stack at 5000 K, held it at 3200 K for 4.5 ps, cooled it to 1400 K in 9 ps and then to 100 K, and relaxed it. r²SCAN at 500 eV (PAW, Γ point, dipole correction) then relaxed it for up to 12 steps, towards 0.12 eV/Å. Atoms tagged 0 stayed where the potentials put them, and those tagged 2 moved as one body. The undoped stacks' and crystalline oxides' values were calculated beforehand in the DFT code, with the same PAW files. A threshold shift is the vacuum step of a blank, which is the same stack with a layer of HfO₂, less this stack's.", "check_against_measurements": "This method missed its check: for six elements, differences between mean shifts were 0.32 V off, where 0.25 was allowed and predicting no change gives 0.44. That supports a large change's direction, and not its size. The other quantities are unchecked. No measured shift was compared for Ge. Measured with Sr alone, in other stacks: the most negative of five caps of unknown dose (Kirsch et al., Applied Physics Letters, 2008), whose shifts were 0.25 to 0.6 V in size (Sivasubramani et al., VLSI Symposium 2007).", "limits": "There is no silicon channel, gate metal or fixed charge, and the layer was put at the interface by hand. The potentials have no explicit long-range electrostatics. PET-MAD's energies favour large dipoles more than r²SCAN's do, so it probably exaggerates differences between layers. The slab's free faces can set its gap. The melt's height is fixed by an assumed volume for each oxide, which the added thickness mostly repeats.", "note": "This is one small glass. Its step scatters from glass to glass by 0.6 to 1.2 V, depending on the layer, so only the mean of many is a prediction. A state's shares are as the DFT code divides it among the atoms, and another division would give other shares.", "zero_of_the_shifts": "The blank only adds HfO₂ to HfO₂, which should shift nothing, yet its vacuum step lies 0.26 ± 0.05 V from that of the stack with no layer, for an unknown cause. So the zero of these shifts is unsure by about that much, and those from the blank were mostly more negative than the measured ones.", "threshold_shift_of_all_cells_V": {"mean": -0.64, "standard_error": 0.074, "cells": 128, "mean_from_the_stack_with_no_layer": -0.375}, "r2SCAN": {"vacuum_step_hafnia_less_silica_eV": -1.874, "slab_gap_eV": 3.597, "highest_filled_state_shares": {"O": 0.95, "Si": 0.01, "Hf": 0.0, "Ge": 0.03, "Sr": 0.01}, "lowest_empty_state_shares": {"O": 0.48, "Si": 0.0, "Hf": 0.4, "Ge": 0.09, "Sr": 0.03}, "threshold_shift_V": 0.381, "largest_force_left_eV_per_angstrom": 0.102, "dopants": {"Ge": {"effective_coordination_number": 3.88, "oxygen_bond_angstrom": 1.761, "share_of_its_oxygens_on_Si": 0.0, "share_of_its_oxygens_on_Hf": 0.64}, "Sr": {"effective_coordination_number": 4.92, "oxygen_bond_angstrom": 2.527, "share_of_its_oxygens_on_Si": 0.39, "share_of_its_oxygens_on_Hf": 0.39}}, "Si_O_Si_bridges": 47, "oxygens_on_one_Si": 3, "O_O_bonds": 0}, "HSE06_on_that_structure": {"vacuum_step_hafnia_less_silica_eV": -2.022, "slab_gap_eV": 4.671}, "structure_from_the_learned_potentials": {"cell_angstrom": [10.5, 10.5, 29.0], "elements": "O Si Si O O Si Si O O Si O O Si O O O O O Si O O O O O O O O O Si O O Si O O O Si Si O O O Si O O O Si O O Si O O Si Si Si O Si O O O O Si O O Si Si Si O Si Si O O O O Hf Hf O Hf Hf O O O Hf Hf O O O O O O O O O O Hf O O O Hf Hf Hf O O O O O O Hf O Hf O O O O O O O O O Hf Hf Hf O O O Hf O O O Hf O O Hf Hf Hf O O Hf O O Hf O O Hf O Hf Ge Sr O O Sr O O Sr O O Ge Ge Ge O O O O Sr O O", "tags": "10001011111010010011000010101010111011110000100001011100011010100010011012111211221212221212222112122111222112121122222121111112121121222211112211111111111111111111", "positions_angstrom": [[10.242, 0.17, 9.718], [2.773, 7.508, 5.993], [5.548, 6.995, 6.797], [3.584, 1.217, 7.738], [3.137, 0.712, 12.183], [3.217, 6.475, 8.503], [10.265, 5.29, 10.534], [2.431, 1.822, 9.95], [4.061, 10.249, 9.97], [4.234, 10.162, 11.603], [8.188, 2.379, 9.392], [2.497, 7.604, 7.592], [2.201, 1.954, 11.57], [8.548, 8.969, 5.835], [0.393, 4.509, 6.572], [10.373, 9.33, 11.929], [6.854, 7.806, 7.309], [10.115, 5.268, 8.935], [3.797, 1.231, 9.311], [4.035, 8.632, 12.218], [9.142, 8.653, 8.405], [6.147, 5.694, 6.035], [2.276, 0.732, 5.606], [8.913, 0.657, 7.372], [1.269, 5.012, 10.952], [10.33, 0.14, 5.228], [0.599, 1.492, 11.814], [8.212, 4.478, 7.279], [10.059, 0.344, 11.317], [4.796, 1.503, 5.456], [9.215, 4.215, 11.087], [2.027, 4.667, 6.525], [3.0, 6.526, 10.093], [8.466, 0.463, 11.608], [5.07, 2.179, 9.709], [0.05, 9.358, 8.826], [5.387, 3.75, 9.479], [2.718, 3.429, 11.975], [7.311, 8.541, 11.446], [1.578, 7.581, 12.331], [6.69, 4.342, 6.736], [7.545, 0.778, 5.112], [4.416, 7.71, 5.841], [2.776, 3.269, 6.116], [7.192, 10.078, 11.019], [5.593, 3.934, 7.878], [2.401, 5.958, 5.557], [9.656, 5.201, 7.387], [9.346, 6.672, 6.776], [7.222, 2.816, 12.033], [8.824, 0.057, 5.84], [2.907, 5.017, 11.165], [0.499, 7.978, 11.243], [0.93, 8.364, 9.746], [1.202, 10.078, 5.933], [2.55, 5.073, 8.013], [4.798, 6.534, 8.157], [9.894, 6.777, 11.187], [4.28, 4.544, 10.319], [6.364, 1.635, 5.869], [6.772, 4.408, 10.084], [6.475, 1.238, 7.451], [7.889, 3.34, 10.73], [3.366, 1.736, 6.222], [7.773, 1.135, 8.434], [0.888, 9.844, 7.523], [3.067, 7.465, 12.904], [8.456, 7.984, 7.101], [6.737, 3.186, 5.624], [3.571, 5.96, 12.457], [7.218, 10.451, 9.442], [1.851, 8.677, 5.34], [4.608, 3.356, 19.809], [4.615, 2.141, 23.462], [8.89, 0.36, 14.142], [7.994, 3.313, 19.806], [1.224, 8.406, 19.822], [2.864, 0.992, 23.887], [2.934, 7.658, 14.506], [6.408, 1.698, 16.924], [2.862, 10.058, 22.359], [6.367, 10.057, 22.357], [1.097, 7.0, 17.002], [4.614, 3.394, 21.881], [0.244, 9.173, 15.043], [6.367, 8.684, 23.827], [9.865, 8.683, 23.839], [8.126, 8.646, 21.876], [6.166, 2.099, 19.761], [2.862, 6.245, 23.888], [6.481, 9.825, 20.262], [4.615, 0.669, 22.072], [9.862, 4.803, 22.363], [8.114, 5.922, 22.068], [6.366, 0.992, 23.886], [2.815, 9.861, 20.212], [8.206, 8.297, 19.741], [4.614, 7.391, 23.459], [1.817, 8.521, 15.928], [1.106, 8.645, 21.876], [8.117, 3.396, 21.879], [9.86, 9.703, 20.22], [4.667, 10.174, 18.41], [7.029, 3.796, 15.255], [1.114, 0.672, 22.07], [2.861, 4.805, 22.366], [4.613, 5.919, 22.073], [1.21, 3.369, 19.708], [6.364, 4.663, 20.201], [6.366, 3.433, 23.834], [8.471, 1.574, 19.034], [8.116, 0.672, 22.067], [1.161, 9.545, 18.082], [6.376, 7.375, 19.993], [1.113, 3.394, 21.883], [2.86, 8.684, 23.827], [6.364, 6.244, 23.886], [8.116, 2.139, 23.461], [6.364, 4.806, 22.363], [6.333, 6.033, 18.406], [4.615, 8.644, 21.876], [0.804, 4.515, 18.12], [2.83, 7.332, 19.688], [6.563, 0.487, 18.586], [2.794, 2.055, 16.966], [5.09, 4.137, 17.87], [2.895, 4.554, 20.152], [8.116, 7.391, 23.459], [9.812, 4.155, 20.213], [9.86, 3.431, 23.837], [9.88, 0.313, 18.389], [2.724, 0.539, 18.335], [1.111, 7.392, 23.46], [3.163, 2.084, 19.594], [9.861, 6.24, 23.888], [9.865, 10.053, 22.361], [9.864, 0.988, 23.888], [1.112, 5.92, 22.072], [4.584, 8.476, 19.681], [10.165, 7.189, 19.48], [8.154, 6.816, 18.275], [9.995, 5.995, 17.697], [2.864, 3.434, 23.838], [1.113, 2.138, 23.465], [6.482, 3.418, 16.892], [8.712, 8.396, 13.551], [6.335, 6.042, 16.375], [0.822, 1.524, 19.086], [6.705, 1.622, 13.917], [2.926, 10.119, 16.292], [7.728, 4.169, 17.962], [2.986, 5.637, 17.741], [1.414, 1.2, 14.495], [5.81, 0.094, 11.849], [10.372, 0.469, 14.977], [7.523, 5.57, 15.208], [2.972, 1.254, 15.402], [10.043, 0.995, 16.587], [9.153, 5.808, 15.868], [7.353, 6.342, 13.68], [8.096, 9.623, 18.175], [6.091, 6.405, 11.594], [4.76, 7.225, 18.089], [4.401, 1.527, 14.573]]}, "structure_after_r2SCAN": {"cell_angstrom": [10.5, 10.5, 29.0], "elements": "O Si Si O O Si Si O O Si O O Si O O O O O Si O O O O O O O O O Si O O Si O O O Si Si O O O Si O O O Si O O Si O O Si Si Si O Si O O O O Si O O Si Si Si O Si Si O O O O Hf Hf O Hf Hf O O O Hf Hf O O O O O O O O O O Hf O O O Hf Hf Hf O O O O O O Hf O Hf O O O O O O O O O Hf Hf Hf O O O Hf O O O Hf O O Hf Hf Hf O O Hf O O Hf O O Hf O Hf Ge Sr O O Sr O O Sr O O Ge Ge Ge O O O O Sr O O", "tags": "10001011111010010011000010101010111011110000100001011100011010100010011012111211221212221212222112122111222112121122222121111112121121222211112211111111111111111111", "positions_angstrom": [[10.278, 0.164, 9.744], [2.773, 7.508, 5.993], [5.548, 6.995, 6.797], [3.584, 1.217, 7.738], [3.265, 0.698, 12.209], [3.217, 6.475, 8.503], [10.33, 5.259, 10.526], [2.512, 1.808, 9.988], [4.151, 10.25, 9.961], [4.347, 10.155, 11.587], [8.213, 2.388, 9.363], [2.497, 7.604, 7.592], [2.312, 1.935, 11.61], [8.548, 8.969, 5.835], [0.393, 4.509, 6.572], [10.46, 9.309, 11.936], [6.854, 7.806, 7.309], [10.115, 5.268, 8.935], [3.86, 1.229, 9.306], [4.152, 8.618, 12.173], [9.142, 8.653, 8.405], [6.147, 5.694, 6.035], [2.276, 0.732, 5.606], [8.913, 0.657, 7.372], [1.324, 4.92, 10.935], [10.33, 0.14, 5.228], [0.719, 1.443, 11.86], [8.212, 4.478, 7.279], [10.15, 0.331, 11.35], [4.796, 1.503, 5.456], [9.256, 4.201, 11.081], [2.027, 4.667, 6.525], [2.991, 6.504, 10.092], [8.558, 0.472, 11.67], [5.138, 2.172, 9.698], [0.05, 9.358, 8.826], [5.426, 3.753, 9.476], [2.808, 3.415, 12.019], [7.471, 8.541, 11.512], [1.684, 7.598, 12.324], [6.69, 4.342, 6.736], [7.545, 0.778, 5.112], [4.416, 7.71, 5.841], [2.776, 3.269, 6.116], [7.302, 10.067, 11.054], [5.593, 3.934, 7.878], [2.401, 5.958, 5.557], [9.656, 5.201, 7.387], [9.346, 6.672, 6.776], [7.225, 2.844, 11.979], [8.824, 0.057, 5.84], [2.966, 5.0, 11.157], [0.585, 7.96, 11.235], [0.952, 8.36, 9.728], [1.202, 10.078, 5.933], [2.55, 5.073, 8.013], [4.798, 6.534, 8.157], [10.0, 6.742, 11.201], [4.311, 4.525, 10.303], [6.364, 1.635, 5.869], [6.818, 4.432, 10.049], [6.475, 1.238, 7.451], [7.925, 3.352, 10.686], [3.366, 1.736, 6.222], [7.773, 1.135, 8.434], [0.888, 9.844, 7.523], [3.187, 7.458, 12.86], [8.456, 7.984, 7.101], [6.737, 3.186, 5.624], [3.668, 5.944, 12.431], [7.291, 10.453, 9.48], [1.851, 8.677, 5.34], [5.037, 3.256, 19.867], [5.05, 1.992, 23.521], [9.184, 0.416, 14.197], [8.423, 3.195, 19.859], [1.655, 8.295, 19.871], [3.299, 0.843, 23.945], [3.141, 7.648, 14.47], [6.812, 1.584, 16.984], [3.297, 9.909, 22.418], [6.803, 9.907, 22.416], [1.48, 6.923, 17.007], [5.05, 3.244, 21.939], [0.553, 9.189, 15.064], [6.802, 8.535, 23.886], [10.3, 8.534, 23.897], [8.561, 8.496, 21.934], [6.587, 1.987, 19.813], [3.298, 6.096, 23.946], [6.898, 9.704, 20.314], [5.05, 0.52, 22.13], [10.298, 4.654, 22.422], [8.55, 5.772, 22.126], [6.801, 0.842, 23.944], [3.24, 9.743, 20.261], [8.641, 8.172, 19.79], [5.05, 7.242, 23.518], [2.107, 8.507, 15.948], [1.542, 8.496, 21.934], [8.552, 3.246, 21.937], [10.296, 9.573, 20.28], [5.087, 10.06, 18.447], [7.401, 3.722, 15.3], [1.549, 0.523, 22.129], [3.296, 4.655, 22.424], [5.048, 5.769, 22.131], [1.646, 3.265, 19.752], [6.796, 4.543, 20.262], [6.801, 3.284, 23.892], [8.89, 1.443, 19.129], [8.552, 0.523, 22.126], [1.582, 9.441, 18.113], [6.806, 7.258, 20.046], [1.549, 3.245, 21.942], [3.296, 8.535, 23.886], [6.8, 6.094, 23.945], [8.552, 1.99, 23.52], [6.8, 4.656, 22.421], [6.762, 5.924, 18.457], [5.051, 8.494, 21.934], [1.237, 4.42, 18.169], [3.249, 7.217, 19.728], [6.994, 0.378, 18.648], [3.131, 2.007, 17.06], [5.512, 4.029, 17.923], [3.327, 4.436, 20.208], [8.551, 7.242, 23.517], [10.245, 4.036, 20.269], [10.296, 3.282, 23.896], [10.308, 0.208, 18.466], [3.153, 0.44, 18.372], [1.546, 7.243, 23.519], [3.61, 1.971, 19.624], [10.297, 6.09, 23.947], [10.3, 9.904, 22.42], [10.3, 0.839, 23.947], [1.547, 5.771, 22.131], [5.012, 8.365, 19.728], [10.599, 7.078, 19.514], [8.584, 6.697, 18.33], [10.422, 5.89, 17.724], [3.3, 3.285, 23.897], [1.549, 1.989, 23.524], [6.889, 3.303, 16.936], [8.902, 8.45, 13.646], [6.731, 5.976, 16.434], [1.248, 1.41, 19.165], [6.937, 1.63, 13.88], [3.251, 10.102, 16.271], [8.141, 4.036, 18.01], [3.405, 5.537, 17.705], [1.688, 1.284, 14.568], [5.917, 0.07, 11.859], [10.673, 0.49, 15.019], [7.913, 5.494, 15.265], [3.257, 1.274, 15.456], [10.398, 0.905, 16.671], [9.545, 5.688, 15.919], [7.7, 6.298, 13.756], [8.526, 9.502, 18.236], [6.332, 6.346, 11.711], [5.18, 7.117, 18.154], [4.665, 1.616, 14.618]]}, "run_times": ["melt and quench of 2 cells with the learned potential PET-MAD, 64 runs (164 atoms): 3,518 to 6,139 s each on 4 vCPUs (AMD EPYC).", "r²SCAN relaxation, 128 runs (164 atoms): 112 to 991 s each on 16 vCPUs (AMD EPYC, Intel Xeon).", "HSE06 single point, 4 runs (164 atoms): 433 to 729 s each on 16 vCPUs (AMD EPYC, Intel Xeon)."]}